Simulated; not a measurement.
{"formula": "La2GaSn8", "space_group": "P4/mmm", "property": "Bader charges", "method": {"name": "r²SCAN, with Bader's analysis of the density", "program": "our DFT code", "known_error": "In our tests on over 100 crystals, our DFT code's and VASP's mean charges of an element differed by 0.01 e in the median, and by about 0.3 e at most, in perchlorates, where our DFT code's match a calculation with all the electrons."}, "notes": ["Sites are numbered by element in the order of the structure's list, and are given only where an element's atoms differ by 0.05 e or more.", "A Bader charge is not an oxidation state: in a salt it's usually smaller, and in an alloy it also counts how the atoms share the space.", "Our own script averages the atoms' charges, and gives any maximum of the density on a bond between two like atoms of a non-metal or metalloid to those atoms.", "Electrons between the atoms, as in an electride, count as an atom's unless the density has a maximum there.", "The values leave out spin–orbit coupling.", "The remaining notes are on the crystal's structure and ground state.", "r²SCAN puts grey tin, the reference for Sn, about 0.1 eV per atom too far below white tin, the metal (against the real difference in Mehl et al., arXiv:2010.07168). So a metal's formation energy can be about 0.1 eV too high for each Sn atom, as our fit to measured intermetallics also finds, with a wide scatter. That changes its energy above the hull only where elemental Sn is a competing phase."], "values": {"mean_charges_e": {"La": 1.3, "Ga": 0.04, "Sn": -0.33}, "charges_of_unlike_sites_e": {"Sn1": -0.51, "Sn2": -0.5, "Sn3": -0.16}, "mean_basin_volumes_Å3": {"La": 23.1, "Ga": 22.4, "Sn": 29.9}}, "structure": {"cell": {"a": 4.632, "c": 14.344}, "sites": [["La", "2g", 0, 0, 0.3338], ["Ga", "1a", 0, 0, 0], ["Sn", "2e", 0, 0.5, 0.5], ["Sn", "2h", 0.5, 0.5, 0.3085], ["Sn", "4i", 0, 0.5, 0.1418]], "relaxed_in": "r²SCAN", "starting_structure": "a calculated one from the Alexandria database"}, "ground_state": {"method": "r²SCAN", "program": "our DFT code", "energy_above_hull_meV_per_atom": 115, "magnetic_order": "none"}, "run_times": {"this_property": ["Our DFT code, r²SCAN single point with Bader charges (11 atoms, 288 k-points): 46 s on 4 vCPUs (Intel Xeon)."]}}